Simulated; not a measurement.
{"formula": "Sr(OH)2", "space_group": "Pnma", "property": "point defect", "of": {"defect": "F on O's site", "site": ["O", "4c", 0.3939, 0.25, 0.3473]}, "method": {"name": "r²SCAN supercell at one k-point, searched from several starting structures in PBEsol, corrected for its size, and set against HSE06's band edges", "program": "VASP 6.6.1, with our DFT code for the band edges and the permittivity, and pydefect 0.10.1 for the correction"}, "notes": ["Charges from +1 to −1 were calculated, in a supercell of 80 atoms whose images lie 9.9 Å apart. There, at one mean-value k-point, away from Γ, VASP relaxed twelve defect structures with PBEsol, and then, with r²SCAN, the best at each charge that the defect held. A relaxation stops, often at its first step in the second functional, once it is predicted to gain under 4 meV more in the first or 8 meV in the second, and that gain is counted. One that runs out of steps may have up to 50 meV left. The size correction (after Kumagai and Oba) uses a static permittivity of 8.8 to 9.6 by axis.", "The remaining notes are on the crystal's structure and ground state.", "The gap in r²SCAN is typically 20 to 30% too narrow, by our tests."], "caution": "Some of these results are doubtful; see the notes after them.", "structure": {"cell": {"a": 9.833, "b": 3.915, "c": 6.041}, "sites": [["Sr", "4c", 0.1602, 0.25, 0.102], ["O", "4c", 0.3737, 0.25, 0.8706], ["O", "4c", 0.3939, 0.25, 0.3473], ["H", "4c", 0.4093, 0.25, 0.1885], ["H", "4c", 0.4717, 0.25, 0.8718]], "relaxed_in": "r²SCAN", "starting_structure": "a calculated one from the Materials Project"}, "values": {"host_band_gap_eV": 5.92, "stable_charges": [1, -1], "transition_levels": [{"charges": "+1/-1", "above_valence_band_eV": 4.1, "below_conduction_band_eV": 1.82}], "formation_energy_with_fermi_level_at_valence_band_top_eV": {"+1": -2.27, "-1": 5.93}, "formation_energy_with_fermi_level_in_mid_gap_eV": 0.69, "growth_for_these_energies": {"favours_the_defect": "most", "chemical_potentials_from_elements_at_0_K_eV": {"F": -3.96, "O": -1.82}, "in_equilibrium_with": ["H₂ gas at 1000 K and 1 bar", "solid SrF₂ from the Materials Project"]}}, "ground_state": {"method": "r²SCAN", "program": "our DFT code", "energy_above_hull_meV_per_atom": 0, "magnetic_order": "none"}, "notes_on_the_results": {"notes": ["Aligned by the mean electrostatic potential, HSE06's valence-band top lies 0.83 eV below r²SCAN's, and its conduction-band bottom 0.34 eV above r²SCAN's, whose gap is 4.75 eV with the supercell's settings. Unless it is said below, a deep level stays put while those edges move, so its depth changes by that edge's shift.", "The level (+1/−1) takes more than one electron at once (negative U), and there the charge 0 lies 1.25 eV higher.", "At a charge of +1, it has 1 H at 1.63 Å, where O had 1 H at 0.97 Å, and one H atom has moved 0.7 Å away from the defect's site. At a charge of −1, it has 4 Sr at 2.48 to 2.65 Å and 1 H at 2.96 Å, where O had 2 H at 0.97 to 2.97 Å and 4 Sr at 2.55 to 2.73 Å (of which 1 H is now 3.72 Å away), and one H atom has moved 2.8 Å away from the defect's site.", "It didn't settle on every site, so a lower one may have been missed.", "With the Fermi level at the valence-band top, the formation energy is 3.08 eV at a charge of 0. By these runs that charge is never stable.", "F₂, H₂ and O₂ are taken as no richer than at 1000 K and 1 bar, and all else is at 0 K. With the Fermi level less than 2.27 eV above the valence-band top its energy is below zero, so it would form until it had pushed the Fermi level back.", "Only the nearest neighbours are listed, so longer bonds may be left out. HSE06 often makes so wide a gap too narrow, by a few tenths of an eV or, in the widest, by over 2 eV, so levels may lie further from one edge or both than is given, and one just inside the true gap may be missed. The edges' error also passes into the formation energies of charged states, and of those with a shallow or localised carrier.", "The remaining notes are on the crystal's structure and ground state.", "An estimate puts this formula's other structure higher. It rests on a stored DFT result in ABINIT's r²SCAN, shifted by a fit to the scale of our DFT code's r²SCAN. Only the shift depends on a structure that a learned potential relaxed."], "on_the_method": {"known_error": "Twenty donors' levels were 0.15 eV from measured ones on average, but the seven deeper than 0.1 eV were 0.4 off and the worst 1.4; formation energies were 0.5 eV off for Schottky and Frenkel pairs, nearly all in halides, and a like calculation of neutral oxygen vacancies was 0.8 eV off."}}, "run_times": {"this_property": ["Our DFT code, r²SCAN single point (20 atoms, 40 k-points): 6 s on 4 vCPUs (Intel Xeon).", "Our DFT code, HSE06 single point with band energies (20 atoms, 30 k-points, bands at 2 k-points): 36 s on 16 vCPUs (AMD EPYC).", "Our DFT code, r²SCAN single point with band energies (20 atoms, 96 k-points, bands at 4 k-points): 15 s on 4 vCPUs (Intel Xeon).", "Our DFT code, r²SCAN DFPT Γ-point phonons, permittivity and Born charges with their ground state (20 atoms, 40 k-points, further k-points of its own for the field's response): 32 s on 16 vCPUs (AMD EPYC).", "pydefect, finite-size charge corrections, 12 runs: 2 to 3 s each on 4 vCPUs, summing to 28 s.", "Its runs, timed or not, include those on the perfect crystal, and any on an element, but not those behind its hull of competing phases."]}}